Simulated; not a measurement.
{"formula": "Y2Mg3Zn2", "space_group": "C2/m", "property": "orbital make-up of the electronic states", "method": {"name": "r²SCAN, with Löwdin's projections of the states", "program": "our DFT code", "known_error": "In our tests on 61 crystals, our DFT code and VASP agreed within 0.05 eV on a centre and 1 point on a share nine times in ten, but another choice of orbitals often changes a share by 10 to 60% of itself, and typically moves a centre by 0.1 eV, or by 0.3 for an early metal's d and 0.7 for a metal's p."}, "notes": ["Our DFT code projects the states on free atoms' orbitals, made orthogonal by Löwdin's method, and our own script averages over energy, so counts and shares are approximate.", "A shell's centre is the mean energy of the middle 80% of its filled states, over all its element's atoms, and its marks are the means around their 10% and 90% points. Its count includes its share of the bonds, so a formally empty shell has one too.", "In our tests against measurement (in arXiv:1505.05245 and arXiv:2007.11150), r²SCAN put the d states of Zn and Cd 1.6 to 3.2 eV too high.", "Energies are from the Fermi level, and states are counted down to −17 eV. A shell may have gaps between its marks, so its centre is a mean and needn't be a level. Weight in a distant band can pull a mark far out, and the centre too.", "Densities of states are of both spins, and are converged to about 5%, except beside narrow peaks and in dips. Those at the Fermi level are averaged over about 0.1 eV, so beside a steep edge they take in its tail.", "The d shell of Y is wide enough to take in part of the neighbours' states, so its weight in the filled states and at the Fermi level can be too high."], "caution": "Some of these results are doubtful; see the notes after them.", "structure": {"cell": {"a": 10.522, "b": 4.404, "c": 7.069, "beta": 99.7}, "sites": [["Y", "4i", 0.3722, 0, 0.643], ["Mg", "2a", 0, 0, 0], ["Mg", "4i", 0.3156, 0, 0.1382], ["Zn", "4i", 0.0862, 0, 0.648]], "relaxed_in": "r²SCAN", "starting_structure": "a calculated one from the Alexandria database"}, "values": {"filled_shells": {"Y 4d": {"electrons_per_atom": 2.6, "centre_eV": -1.43, "lower_mark_eV": -4.3, "upper_mark_eV": -0.2}, "Zn 3d": {"electrons_per_atom": 9.9, "centre_eV": -7.33, "lower_mark_eV": -7.6, "upper_mark_eV": -7.1}}, "states_at_the_fermi_level_per_eV_per_atom": 0.74, "mean_states_per_eV_per_atom_in_ranges_from_the_fermi_level": {"−1.5 to 0 eV": 0.6, "−0.3 to 0 eV": 0.69, "0 to 0.3 eV": 0.87, "0 to 1.5 eV": 0.58}, "shares_at_the_fermi_level_percent": {"Y 4d": 57, "the rest": 42}, "states_at_the_fermi_level_per_eV_per_atom_of_its_element": {"Y 4d": 1.47, "Zn 3d": 0.012}}, "ground_state": {"method": "r²SCAN", "program": "our DFT code", "energy_above_hull_meV_per_atom": 57, "magnetic_order": "none"}, "notes_on_the_results": {"notes": ["Within 1.5 eV of the Fermi level the density of states, per eV and atom and averaged over about 0.1 eV, is highest (0.94) at +0.25 eV. It stays above half of that from −1.13 to +0.88 eV. Within 1.5 eV of the Fermi level it is lowest (0.20) at +1.20 eV.", "The rest of the states lies in shells that aren't named, such as most elements' outer s, or in no orbital, as between the atoms. At the Fermi level it is so large that the named shells are a poor description. Most metals' empty p shells aren't projected on, so their neighbours' counts and shares take in part of that weight."]}, "run_times": {"this_property": ["Our DFT code, r²SCAN single point with density of states (7 atoms, 405 k-points, 2,560-point k-mesh for the density of states): 29 s on 16 vCPUs (AMD EPYC)."]}}